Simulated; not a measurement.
{"formula": "ZnS", "space_group": "R3m", "property": "spin–orbit splittings at the band edges", "method": {"name": "r²SCAN with spin–orbit coupling", "program": "dft", "known_error": "In our tests on 11 semiconductors with no atom heavier than tellurium, r²SCAN's split-off energies were typically 5% under the measured ones (in Carrier and Wei, arXiv:cond-mat/0403409), while its gaps are usually too narrow, and its spin splittings have had only one test against measurement (Sakano et al., arXiv:1205.3005)."}, "notes": ["The bands, and so the gap, were made self-consistent with spin–orbit coupling, with no atom moved.", "The remaining notes are on the crystal's structure and ground state.", "A crystal with this formula and space group has been made, but this one began from another, predicted structure, and needn't have the same arrangement of atoms.", "The gap in r²SCAN is typically 20 to 30% too narrow, by our tests."], "values": {"r²SCAN_gap_without_the_coupling_eV": 2.75, "r²SCAN_gap_with_the_coupling_eV": 2.73, "valence_top_at": "Γ", "conduction_bottom_at": "Γ", "valence_split_off_energy_eV": 0.055, "valence_spin_splitting_meV": 0, "valence_spin_splitting_coefficient_α_eV_Å": "under 0.05", "conduction_spin_splitting_meV": 0, "conduction_spin_splitting_coefficient_α_eV_Å": "under 0.05"}, "measured": ["Measured on ZnS (phase not stated): band gap 3.6 eV (bulk).", "Measured on ZnS (zincblende, F-43m): band gap 3.66 eV (300 K).", "Measured on ZnS (sphalerite, F-43m): band gap 3.6 eV."], "structure": {"cell": {"a": 3.808, "c": 28.07}, "sites": [["Zn", "3a", 0, 0, 0], ["Zn", "3a", 0, 0, 0.2223], ["Zn", "3a", 0, 0, 0.4446], ["S", "3a", 0, 0, 0.0833], ["S", "3a", 0, 0, 0.3054], ["S", "3a", 0, 0, 0.5278]], "relaxed_in": "r²SCAN", "starting_structure": "a calculated one from the Materials Project"}, "ground_state": {"method": "r²SCAN", "program": "dft", "energy_above_hull_meV_per_atom": 0, "magnetic_order": "none"}, "notes_on_the_results": {"notes": ["Without the coupling, the valence edge at Γ has three levels within 58 meV. With it, the second pair of levels there lies 23 meV lower than the first, and the third 89 meV lower. That fits one threefold level which the crystal field has split, with a split-off energy of 55 meV, though the levels' orbitals weren't examined.", "Without the coupling, the conduction edge isn't a threefold level that lies clear of the other bands, so it gets no split-off energy.", "Spins at the valence edge: the band's two branches lie within 1 meV of each other. Near Γ they have no splitting that is linear in k, or one with a coefficient under 0.05 eV Å. The fit gives about 0.009, which is too small to be resolved here.", "Spins at the conduction edge: the band's two branches lie within 1 meV of each other. Near Γ they have no splitting that is linear in k, or one with a coefficient under 0.05 eV Å."]}, "run_times": {"this_property": ["r²SCAN+SOC single point with band energies (6 atoms, 100 k-points, with a search for the band edges over many further k-points): 17 s on 16 vCPUs (Intel Xeon)."]}}